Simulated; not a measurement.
{"step": "Al(CH3)2* + MoO2Cl2* → Al(CH3)2Cl* + MoO2Cl*", "face": "Mo(321)", "about": "Part of a network of reactions for the thermal atomic layer deposition of Mo on itself. The slab was cut from the crystal at rev-vdW-DF2's lattice (a = 3.149 Å), and is 8.2 Å thick, with its lowest 45% of atoms held. It has narrow (110) terraces, between close-packed steps. In rev-vdW-DF2's tests of this slab with Cl, CO and an adatom, a finer k-mesh than the energies' moved an energy of adsorption by up to 0.02 eV (0.9%), a wider cell (where the site was the same) by 0.010 eV (0.5%), and more held layers by 0.007 eV (0.4%), where the percentages are of those energies' mean size.", "method": "Plane-wave PAW DFT in our DFT code. rev-vdW-DF2 made the structures and vibrations, from starts that learned potentials proposed, and r²SCAN+rVV10, optB88-vdW and RPBE are single points on those structures. optB88-vdW is close kin to rev-vdW-DF2, so their agreement shows little, and RPBE has no dispersion, so it binds large fragments too weakly. A star marks what is adsorbed. Each fragment is alone in its cell on a clean face, where a film that grows is crowded and rough. Energies are electronic, with no zero-point energy unless they say so. The slab is Mo66, with its lowest 30 atoms held, in a cell of 1.11 nm² by 25 Å, with a dipole correction. Its k-mesh is 2×2 shifted for structures and 3×3 for energies, which are extrapolated from a Gaussian smearing of 0.2 eV. Each energy had a search for lower electronic states. rev-vdW-DF2's also tested for a magnet, and the other methods have spin only where it found one. Wavenumbers are with the slab held still, so by the reduced mass the stretch of a bond to one of its atoms is too low, by up to about half where that atom is much the lighter. Reactants and products are each at their lowest found, and apart, from runs that aren't among those timed here. For a metal complex that any cycle doses, a whole silane, H2, O2, O3 and N2O, that is only among the forms in which it lands from the gas. Atoms count as bonded within 1.22 times the sum of their covalent radii plus 0.1 Å, and hollows of different stacking aren't told apart.", "search": "The learned potential PET-MAD began 36 scans and 80 guesses with the bonds half made, and refined the lowest, which it also tried at 24 other places. Another learned potential climbed from 32 copies of the lowest tops. DFT tried 3 of the lowest paths, and a lower one may exist. Moves between sites and conformers are taken to be faster than the step. One calculator jumped between all these structures, which is the likely cause of any warning on its trajectory's energy.", "known_errors": ["Against 15 barriers of small molecules on Ru, Rh, Ir and NiAl, derived from measurements (three are those of functionals that match molecular beams, one of them RPBE), the mean absolute error was 0.41 eV (46% of the mean size) in rev-vdW-DF2, 0.50 (55%) in r²SCAN+rVV10, 0.35 (39%) in optB88-vdW and 0.16 (18%) in RPBE. On average rev-vdW-DF2 put the 7 from the gas 0.56 eV (77%) too low, the 5 splittings on the surface 0.29 eV (31%) too low and the 3 recombinations 0.28 eV (22%) too high. In rev-vdW-DF2, 29 differences between them of over 0.2 eV (0.87 on average) were 58% off, and 86% had the right sign. So rev-vdW-DF2 missed our pass mark (0.2 eV and 25%, with differences under 50% off and 85% right in sign). RPBE met it. Trends between faces are barely tested. No measured case had a halogen, a precursor or a large ligand, or was on Mo or a silicide.", "In all 26 whole reactions that were checked against tabulated enthalpies (of metal halides, carbonyls and RuO₄), all four methods put the way from the gaseous precursor to the film too far uphill, by a mean 1.6 to 1.9 eV a molecule (47% to 57% of the mean size). Their spread doesn't show this error, and how it's shared among the steps is unknown.", "A random 162 steps were searched again on PET-MAD alone, about three times as hard and from another seed. In rev-vdW-DF2 its top was over 0.1 eV lower (about 14% of a typical barrier) in 24, and that much higher in 11. Only 10 of the lower ones were converged saddles that lead to the products, and those were at most 0.5 eV lower.", "As a test of the program alone, VASP made r²SCAN+rVV10 single points on the same structures for 1099 steps of smaller fragments without spin. Its barriers differed from our DFT code's by a mean 0.004 eV (0.6% of their mean size), and by at most 0.03."], "outcome": "The top is a saddle that was converged on DFT's forces, with a negative curvature along its mode. DFT relaxations from its two sides gave the structures before and after it. Those could stop at 0.05 eV/Å, so either may be a shelf and no true minimum.", "reaction_energy_eV": {"rev-vdW-DF2": 0.0, "r²SCAN+rVV10": 0.03, "optB88-vdW": -0.01, "RPBE": 0.22, "range": "0.23 eV, of values near zero (0.04 eV without RPBE)", "signs": "too near zero to tell"}, "in_rev-vdW-DF2": {"apart": {"Al(CH3)2*": "Al to 6 Mo; C to 1 Mo", "MoO2Cl2*": "Mo to 6 Mo; Cl to 1 Mo; Cl to 2 Mo; O to 2 Mo (×2)", "Al(CH3)2Cl*": "Al to 5 Mo; C to 1 Mo; Cl to 2 Mo", "MoO2Cl*": "Mo to 6 Mo; Cl to 1 Mo; O to 3 Mo; O to 2 Mo"}, "along_the_path": {"before": {"eV_against_the_top_on_the_structures_mesh": -0.43, "parting_Mo10–Cl12_Å": 2.66, "forming_Al1–Cl12_Å": 3.65, "bonded": "Al to 5 Mo; C to 1 Mo; Mo to 3 Mo; Cl to 1 Mo; Cl to 2 Mo; O to 1 Mo; O to 2 Mo"}, "top": {"eV_against_the_top_on_the_structures_mesh": 0.0, "parting_Mo10–Cl12_Å": 3.75, "forming_Al1–Cl12_Å": 2.77, "bonded": "Al to 4 Mo; C to 1 Mo; Mo to 3 Mo; Cl to 1 Mo (×2); O to 1 Mo; O to 2 Mo"}, "after": {"eV_against_the_top_on_the_structures_mesh": -0.03, "parting_Mo10–Cl12_Å": 4.2, "forming_Al1–Cl12_Å": 2.44, "bonded": "Al to 4 Mo; C to 1 Mo; Mo to 3 Mo; Cl to 1 Mo (×2); O to 1 Mo; O to 2 Mo"}}, "at_the_top": {"bonds_to_the_slab_Å": {"Al1–Mo(s)": [2.71, 2.73, 3.03, 3.08], "C2–Mo(s)": [2.31], "Mo10–Mo(s)": [2.54, 2.62, 2.94], "Cl11–Mo(s)": [2.61], "Cl12–Mo(s)": [2.4], "O13–Mo(s)": [2.12], "O14–Mo(s)": [2.08, 2.2]}, "own_bonds_Å": {"Al1–C2": 2.18, "Al1–C6": 1.98, "Mo10–Cl11": 2.38, "Al1–Cl12": 2.77, "Mo10–O13": 1.8, "Mo10–O14": 1.96}, "bader_charge_e": -1.67, "bader_charges_e": {"Al1": 1.64, "C2": -0.69, "C6": -0.7, "Mo10": 1.27, "Cl11": -0.59, "Cl12": -0.64, "O13": -0.94, "O14": -1.08}, "work_function_eV": {"clean": 4.45, "with_it": 4.46}, "d_band_centre_of_the_bonded_atoms_when_clean_eV": -0.18, "largest_move_of_a_slab_atom_Å": 0.22, "wavenumbers_cm-1": "53i 48 55 72 88 95 108 127 135 140 157 159 165 184 189 210 228 267 297 305 323 374 412 540 554 600 607 645 659 714 1159 1188 1316 1381 1382 1395 2718 2909 2934 2987 2992 2995"}}, "run_times": ["a search for a fragment's poses with the learned potential PET-MAD (75 atoms): 418 s on 16 vCPUs (AMD EPYC).", "a search for a step's saddles with the learned potential PET-MAD (80 atoms): 2,971 s on 16 vCPUs (AMD EPYC).", "rev-vdW-DF2 search for a saddle and its ends in our DFT code, with the learned potential PET-MAD choosing the steps, 2 runs (80 atoms): 936 to 6,787 s each on 16 vCPUs (AMD EPYC, Intel Xeon).", "rev-vdW-DF2 relaxation of a slab in our DFT code (66 atoms): 29 s on 16 vCPUs (AMD EPYC).", "rev-vdW-DF2 single point on a slab in our DFT code, with a search for lower electronic states, 3 runs (66 to 80 atoms): 16 to 1,123 s each on 16 vCPUs (AMD EPYC, Intel Xeon).", "r²SCAN+rVV10 single point on a slab in our DFT code, with a search for lower electronic states, 2 runs (66 to 80 atoms): 117 to 174 s each on 16 vCPUs (AMD EPYC).", "optB88-vdW single point on a slab in our DFT code, with a search for lower electronic states, 2 runs (66 to 80 atoms): 36 to 63 s each on 16 vCPUs (AMD EPYC).", "RPBE single point on a slab in our DFT code, with a search for lower electronic states, 2 runs (66 to 80 atoms): 34 to 59 s each on 16 vCPUs (AMD EPYC).", "searches for saddles and their ends with a learned potential, and not DFT (80 atoms): 28 s on one shared H100.", "rev-vdW-DF2 force constants of an adsorbate by finite differences in our DFT code, 3 runs (80 atoms): 312 to 1,650 s each on 16 vCPUs (AMD EPYC, Intel Xeon)."]}